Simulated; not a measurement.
{"series": "Binding of L, with a charge of −3, to give Zn(II) with 1 × L, at a net charge of −1", "what_changes": "the ligand L", "about": "These values are gathered from the members' own records, and the series may have further members that aren't given here. A pair of members is compared in the methods that have both. The methods disagree on it if two put it in opposite orders, each by more than any stated margin, and it's otherwise too close to tell if one is within that margin. Signs are counted likewise. A percentage is null where the mean size is within the margin. Agreement between methods doesn't show that they're right.", "quantities": [{"quantity": "log₁₀ K of binding, with 12 outer waters", "methods_and_checks": ["Single points in def2-TZVPD and SMD water, with any CCSD(T) in a local approximation (DLPNO) and near its basis limit, on B3LYP-D4's structures and vibrations of the lowest forms that a learned potential proposed, at 25 °C. Any CCSD(T) has ωB97M-V's outer waters. All methods share their arrangements, which scatter by about 6 kJ/mol a solute, so small differences between members may be chance. Against 553 binding constants that were measured, or follow from measured constants, ωB97M-V's values with 12 outer waters were 2.5 powers of ten off on average (50% of their mean size), with a mean error of +1.8. The other methods' average misses were: PBE0-D3(BJ) 3.3, r²SCAN-D4 2.9, CCSD(T) 2.5 (on 131). Between like-charged cases that differ only in the ion or the ligand, the 2741 changes were off by 67% of their measured mean size, and 92% of the 1754 of a power of ten or more had the right sign. Within one oxidation state, the 2708 changes were off by 67% of their measured mean size, and 92% of the 1736 of a power of ten or more had the right sign. The check of ωB97M-V, whose marks were 2 powers of ten, 50% and 85%, was missed."], "members": [{"member": "citrate, as C₆H₅O₇³⁻", "note": "[Zn(H₂O)₆]²⁺ + C₆H₅O₇³⁻ ⇌ [Zn(C₆H₅O₇)(H₂O)₃]⁻ + 3 H₂O.", "ωB97M-V": 10.8, "PBE0-D3(BJ)": 13.9, "r²SCAN-D4": 12.9}, {"member": "nitrilotriacetate, as C₆H₆NO₆³⁻", "note": "[Zn(H₂O)₆]²⁺ + C₆H₆NO₆³⁻ ⇌ [Zn(C₆H₆NO₆)(H₂O)₂]⁻ + 4 H₂O.", "ωB97M-V": 16.4, "PBE0-D3(BJ)": 19.1, "r²SCAN-D4": 17.4}], "agreement": {"margin": 0.5, "all methods": {"on_each_member's_sign": {"agree": 2, "disagree": 0}, "on_each_pair's_order": {"agree": 1, "disagree": 0}}, "PBE0-D3(BJ) against ωB97M-V": {"on_each_member's_sign": {"agree": 2, "disagree": 0}, "on_each_pair's_order": {"agree": 1, "disagree": 0}, "mean_difference": 2.9, "mean_absolute_difference_as_percent_of_the_mean_size": 21.3, "mean_absolute_difference_in_changes_between_members_as_percent_of_their_mean_size": 7.1}, "r²SCAN-D4 against ωB97M-V": {"on_each_member's_sign": {"agree": 2, "disagree": 0}, "on_each_pair's_order": {"agree": 1, "disagree": 0}, "mean_difference": 1.55, "mean_absolute_difference_as_percent_of_the_mean_size": 11.4, "mean_absolute_difference_in_changes_between_members_as_percent_of_their_mean_size": 19.6}}}, {"quantity": "log₁₀ K of binding, with no outer waters", "methods_and_checks": ["Single points in def2-TZVPD and SMD water, with any CCSD(T) in a local approximation (DLPNO) and near its basis limit, on B3LYP-D4's structures and vibrations of the lowest forms that a learned potential proposed, at 25 °C. Each species' form was chosen by ωB97M-V, allowing for outer waters, and so needn't be its lowest without them, or in another method. Against 553 binding constants that were measured, or follow from measured constants, ωB97M-V's values with no outer waters were 9.3 powers of ten off on average (185% of their mean size), with a mean error of +9.3. The other methods' average misses were: PBE0-D3(BJ) 10.0, r²SCAN-D4 10.1, LC-ωPBE-D3(BJ) 10.4, CCSD(T) 9.1 (on 188). Between like-charged cases that differ only in the ion or the ligand, the 2741 changes were off by 121% of their measured mean size, and 93% of the 1754 of a power of ten or more had the right sign. Within one oxidation state, the 2708 changes were off by 120% of their measured mean size, and 93% of the 1736 of a power of ten or more had the right sign. The check of ωB97M-V, whose marks were 2 powers of ten, 50% and 85%, was missed."], "members": [{"member": "citrate, as C₆H₅O₇³⁻", "note": "[Zn(H₂O)₆]²⁺ + C₆H₅O₇³⁻ ⇌ [Zn(C₆H₅O₇)(H₂O)₃]⁻ + 3 H₂O.", "ωB97M-V": 19.4, "PBE0-D3(BJ)": 20.2, "r²SCAN-D4": 19.7, "LC-ωPBE-D3(BJ)": 21.0}, {"member": "nitrilotriacetate, as C₆H₆NO₆³⁻", "note": "[Zn(H₂O)₆]²⁺ + C₆H₆NO₆³⁻ ⇌ [Zn(C₆H₆NO₆)(H₂O)₂]⁻ + 4 H₂O.", "ωB97M-V": 29.4, "PBE0-D3(BJ)": 30.1, "r²SCAN-D4": 28.8, "LC-ωPBE-D3(BJ)": 32.0}], "agreement": {"margin": 0.5, "all methods": {"on_each_member's_sign": {"agree": 2, "disagree": 0}, "on_each_pair's_order": {"agree": 1, "disagree": 0}}, "PBE0-D3(BJ) against ωB97M-V": {"on_each_member's_sign": {"agree": 2, "disagree": 0}, "on_each_pair's_order": {"agree": 1, "disagree": 0}, "mean_difference": 0.75, "mean_absolute_difference_as_percent_of_the_mean_size": 3.1, "mean_absolute_difference_in_changes_between_members_as_percent_of_their_mean_size": 1.0}, "r²SCAN-D4 against ωB97M-V": {"on_each_member's_sign": {"agree": 2, "disagree": 0}, "on_each_pair's_order": {"agree": 1, "disagree": 0}, "mean_difference": -0.15, "mean_absolute_difference_as_percent_of_the_mean_size": 1.8, "mean_absolute_difference_in_changes_between_members_as_percent_of_their_mean_size": 9.0}, "LC-ωPBE-D3(BJ) against ωB97M-V": {"on_each_member's_sign": {"agree": 2, "disagree": 0}, "on_each_pair's_order": {"agree": 1, "disagree": 0}, "mean_difference": 2.1, "mean_absolute_difference_as_percent_of_the_mean_size": 8.6, "mean_absolute_difference_in_changes_between_members_as_percent_of_their_mean_size": 10.0}}}, {"quantity": "the product's shortest bond from the centre to that ligand, in Å", "methods_and_checks": ["B3LYP-D4 in C-PCM water, with no outer waters. Each species' form was chosen by ωB97M-V, allowing for outer waters, and so needn't be its lowest without them, or in another method."], "members": [{"member": "citrate, as C₆H₅O₇³⁻", "note": "In [Zn(C₆H₅O₇)(H₂O)₃]⁻.", "B3LYP-D4": 2.059}, {"member": "nitrilotriacetate, as C₆H₆NO₆³⁻", "note": "In [Zn(C₆H₆NO₆)(H₂O)₂]⁻.", "B3LYP-D4": 2.075}]}]}